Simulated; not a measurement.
{"molecule": "SeMe(tBu)", "what": "The cross section and rate for the ionisation of (tert-butyl)(methyl)selenium by electrons, with its polarisability, in the gas", "formula": "C5H12Se", "ligands": {"Me": "methyl", "tBu": "tert-butyl"}, "about": "Each species is calculated as one molecule in vacuum, in its lowest form found. Molecules are chosen to fill series, and some have never been made.", "series": ["The ions of MMe(tBu), in the gas", "The ions of Se(tBu)X, in the gas", "The ions of SeMeX, in the gas", "The ions of SeMe₂₋ₙ(tBu)ₙ, in the gas"], "method": {"structure": "The lowest form found of the neutral, a singlet, from starts that the learned potential OrbMol-v2 proposed. It was relaxed in ωB97X-D3(BJ), in PySCF.", "cross_section": "The binary-encounter-Bethe (BEB) model of Kim and Rudd (Phys. Rev. A 50, 3954), a formula with no fitted constant, on the binding and kinetic energies of Hartree–Fock orbitals from PySCF 2.15.1. Those are in def2-TZVP. The level with the largest share (95%) of the orbital that ωB97X-D3(BJ)'s ion lacks is moved to ωB97M-V's vertical ionisation energy, as is any that lies above that, and the others keep Hartree–Fock's energies, which are often too deep. The rates depend strongly on those levels, so they're rougher than the peak. It's the total over all the ions that a collision gives, but leaves out excitation followed by autoionisation. Orbitals of like energies are listed together. Atoms beyond Ne have that basis uncontracted, and SBKJC core potentials, after Huo and Kim (Chem. Phys. Lett. 319, 576). Ionisation from those cores is left out.", "on_G₀W₀'s_levels": "The same sum, on ωB97X-D3(BJ)'s orbitals in that basis, with their binding energies from PySCF's G₀W₀ (density-fitted, by analytic continuation), and with no level moved. Each estimates a band of the photoelectron spectrum, without spin–orbit coupling, though beyond about 20 eV a real band often breaks up into satellites. Levels that DFT puts deeper than 40 eV only keep DFT's energies, and are marked so. A level's make-up is Löwdin's, in the free atoms' orbitals.", "dipole_and_polarisability": "ωB97M-V without its VV10 term, in PySCF, with all electrons in x2c-TZVPPall and diffuse functions. The polarisability is the electronic part alone, from the dipole in small static fields."}, "checks_against_measurements": ["On 13 measured peak cross sections of main-group molecules (etchants, CO2 and halides of Si, Ga, Ge and Sn), BEB on Hartree–Fock's levels is off by a mean of 1.54 Å² (20.6%), and it misses the limits that were set beforehand (20% in values, 50% in their differences, and 85% of those with the right sign). Its mean signed error is -9.8%, and its largest is 3.71 Å². Its differences between related molecules are 38% off, and 10 of the 11 that are clearly not zero have the right sign. On those 13, BEB on G₀W₀'s levels is off by 22.7%, and misses the limits too. On 7 more (alcohols, oxides of nitrogen and C2H2), which are too few to judge, the two are off by 12.5% and 20.6%, or 16.1% and 19.5% with a rough value for SiMe4.", "The rates, and the cross sections away from the peak, aren't checked.", "On 240 measured photoelectron bands up to 20 eV, of 50 small closed-shell molecules with no metal (matched in order), G₀W₀ is off by a mean of 0.24 eV (1.6%) and at most 1.0 eV, which passes the limit of 3% that was set beforehand. On 58 measured first bands of closed shells, many with heavy atoms, G₀W₀ is off by a mean of 0.15 eV (1.3%) and at most 0.5 eV, which passes the limit of 3% that was set beforehand. Radicals' aren't checked.", "On 16 measured polarisabilities (of hydrides, halides, three metallocenes and OsO4), ωB97M-V is off by a mean of 0.31 Å³ (3.6%), which passes the limit of 6% that was set beforehand, as do its trends. It had no case like this one, so this counts as unchecked."], "vertical_ionisation_energy_eV": {"ωB97M-V": 8.01, "PBE0-D3(BJ)": 7.92, "r²SCAN-D4": 7.9, "B2GP-PLYP-D3(BJ)": 8.0, "CCSD(T)": 8.11}, "Hartree–Fock_orbitals_[binding_eV,kinetic_eV,electrons]": [[8.4, 18.0, 2, "moved to the ionisation energy"], [10.6, 24.5, 2], [12.0, 28.2, 2], [13.1, 32.9, 4], [14.1, 28.6, 2], [14.7, 27.1, 4], [15.3, 26.6, 2], [15.8, 24.5, 2], [16.5, 25.9, 4], [16.9, 22.4, 2], [19.7, 32.6, 2], [23.0, 24.4, 2], [25.5, 34.7, 4], [26.9, 27.4, 2], [30.1, 32.0, 2], [305.7, 435.9, 10]], "BEB_cross_section_Å²": {"10 eV": 0.631, "12 eV": 1.39, "15 eV": 3.07, "20 eV": 7.02, "30 eV": 12.7, "50 eV": 17.2, "70 eV": 17.9, "100 eV": 17.2, "200 eV": 13.3, "500 eV": 7.66, "1000 eV": 4.61}, "its_peak": {"eV": 70, "Å²": 17.9}, "BEB_rate_coefficient_for_Maxwellian_electrons_m³_per_s": {"kT = 2 eV": {"value": 7.9e-16, "with_the_methods'_highest_and_lowest_ionisation_energies": [7.5e-16, 8.4e-16]}, "kT = 3 eV": {"value": 4.9e-15, "with_the_methods'_highest_and_lowest_ionisation_energies": [4.8e-15, 5.1e-15]}, "kT = 5 eV": {"value": 2.7e-14, "with_the_methods'_highest_and_lowest_ionisation_energies": [2.7e-14, 2.8e-14]}, "kT = 10 eV": {"value": 1.3e-13, "with_the_methods'_highest_and_lowest_ionisation_energies": [1.3e-13, 1.3e-13]}}, "on_G₀W₀'s_levels": {"G₀W₀_levels_[binding_eV,kinetic_eV,electrons,make-up]": [[8.1, 18.6, 2, "92% Se 4p"], [10.2, 25.6, 2, "49% Se 4p, 32% C 2p"], [11.4, 30.0, 2, "55% C 2p, 26% Se 4p"], [12.2, 33.0, 4, "68% C 2p, 25% H 1s"], [13.3, 29.3, 2, "57% C 2p, 41% H 1s"], [13.8, 27.7, 4, "60% C 2p, 36% H 1s"], [14.3, 27.0, 2, "60% C 2p, 35% H 1s"], [14.8, 24.6, 2, "58% C 2p, 34% H 1s"], [15.3, 26.4, 4, "68% C 2p, 26% H 1s"], [15.7, 22.7, 2, "60% C 2p, 24% H 1s"], [17.8, 34.1, 2, "37% C 2p, 25% H 1s"], [20.3, 26.3, 2, "28% Se 4s, 24% C 2s"], [22.5, 35.4, 4, "48% C 2s, 32% H 1s"], [23.5, 27.3, 2, "41% C 2s, 23% H 1s"], [25.7, 31.6, 2, "60% C 2s"], [279.8, 435.5, 10, "99% C 1s", "DFT's"]], "BEB_cross_section_Å²": {"10 eV": 0.569, "12 eV": 1.44, "15 eV": 3.57, "20 eV": 8.16, "30 eV": 14.5, "50 eV": 19.2, "70 eV": 19.9, "100 eV": 18.9, "200 eV": 14.5, "500 eV": 8.31, "1000 eV": 4.98}, "its_peak": {"eV": 68, "Å²": 19.9}, "BEB_rate_coefficient_for_Maxwellian_electrons_m³_per_s": {"kT = 2 eV": 8.2e-16, "kT = 3 eV": 5.4e-15, "kT = 5 eV": 3.1e-14, "kT = 10 eV": 1.5e-13}, "agreement": "Its first level, at 8.12 eV, is 1% above ωB97M-V's vertical ionisation energy. Its peak is 11% above that on Hartree–Fock's levels, and its rate at kT = 3 eV is 10% above theirs."}, "in_ωB97M-V": {"dipole_moment_D": 1.46, "mean_polarisability_Å³": 13.9}, "atoms_in_ωB97X-D3(BJ)_Å": "Se 0.000 0.000 0.000; C 1.134 -1.457 0.574; H 0.566 -2.203 1.147; H 1.512 -1.931 -0.343; H 1.987 -1.093 1.161; C -1.500 1.882 1.382; C -0.599 0.697 1.741; C -1.397 -0.367 2.495; C 0.597 1.169 2.567; H -1.895 2.345 2.302; H -0.942 2.651 0.824; H -2.355 1.561 0.767; H -0.775 -1.242 2.740; H -2.258 -0.711 1.902; H -1.773 0.048 3.447; H 0.248 1.611 3.517; H 1.270 0.335 2.820; H 1.179 1.928 2.024", "run_times": ["ωB97X-D3(BJ) relaxations of a neutral species, with its vibrations, and its single points in four functionals and with spin–orbit coupling, and its ions at that structure, its Hartree–Fock orbitals and its dipole in small fields, in PySCF (18 atoms): 413 s on 8 vCPUs (AMD EPYC).", "ωB97X-D3(BJ) single points of a neutral and its cation, with the neutral's Hartree–Fock orbitals and G0W0 levels, in PySCF (18 atoms): 113 s on 4 vCPUs (AMD EPYC)."]}